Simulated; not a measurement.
{"material": "amorphous SiO₂/largely crystalline HfO₂ with an oxide layer of 75% Bi and 25% La", "family": "dipole layers between amorphous silica and largely crystalline hafnia", "design": {"dopant": "La", "codopant": "Bi", "share": 75}, "added_cations_1e14_per_cm2": {"Bi": 5.44, "La": 1.81}, "method": "Learned potentials made this structure. NEP89 quenched the two films, and PET-MAD relaxed them, and then, with every mass set to 25 u, melted the middle of the stack at 5000 K, held it at 3200 K for 4.5 ps, cooled it to 1400 K in 9 ps and then to 100 K, and relaxed it. r²SCAN at 500 eV (PAW, Γ point, dipole correction) then relaxed it for up to 12 steps, towards 0.12 eV/Å. Atoms tagged 0 stayed where the potentials put them, and those tagged 2 moved as one body. The undoped stacks' and crystalline oxides' values were calculated beforehand in the DFT code, with the same PAW files. A threshold shift is the vacuum step of a blank, which is the same stack with a layer of HfO₂, less this stack's.", "check_against_measurements": "This method missed its check: for six elements, differences between mean shifts were 0.32 V off, where 0.25 was allowed and predicting no change gives 0.44. That supports a large change's direction, and not its size. The other quantities are unchecked. No measured shift was compared for Bi.", "limits": "There is no silicon channel, gate metal or fixed charge, and the layer was put at the interface by hand. The potentials have no explicit long-range electrostatics. PET-MAD's energies favour large dipoles more than r²SCAN's do, so it probably exaggerates differences between layers. The slab's free faces can set its gap. The melt's height is fixed by an assumed volume for each oxide, which the added thickness mostly repeats.", "note": "This is one small glass. Its step scatters from glass to glass by 0.6 to 1.2 V, depending on the layer, so only the mean of many is a prediction. A state's shares are as the DFT code divides it among the atoms, and another division would give other shares.", "zero_of_the_shifts": "The blank only adds HfO₂ to HfO₂, which should shift nothing, yet its vacuum step lies 0.26 ± 0.05 V from that of the stack with no layer, for an unknown cause. So the zero of these shifts is unsure by about that much, and those from the blank were mostly more negative than the measured ones.", "threshold_shift_of_all_cells_V": {"mean": -0.705, "standard_error": 0.06, "cells": 126, "mean_from_the_stack_with_no_layer": -0.448}, "r2SCAN": {"vacuum_step_hafnia_less_silica_eV": -1.365, "slab_gap_eV": 3.186, "highest_filled_state_shares": {"O": 0.94, "Si": 0.0, "Hf": 0.04, "Bi": 0.0, "La": 0.02}, "lowest_empty_state_shares": {"O": 0.44, "Si": 0.01, "Hf": 0.04, "Bi": 0.51, "La": 0.01}, "threshold_shift_V": 0.389, "largest_force_left_eV_per_angstrom": 0.196, "dopants": {"Bi": {"effective_coordination_number": 3.06, "oxygen_bond_angstrom": 2.12, "share_of_its_oxygens_on_Si": 0.47, "share_of_its_oxygens_on_Hf": 0.47}, "La": {"effective_coordination_number": 6.61, "oxygen_bond_angstrom": 2.488, "share_of_its_oxygens_on_Si": 0.14, "share_of_its_oxygens_on_Hf": 0.79}}, "Si_O_Si_bridges": 43, "oxygens_on_one_Si": 10, "O_O_bonds": 0}, "structure_from_the_learned_potentials": {"cell_angstrom": [10.5, 10.5, 30.0], "elements": "O O O O O O Si O Si Si Si O O O O O Si Si Si O O O O O O Si Si Si O O O Si O O O O Si O O O O Si O O O O Si Si O O Si Si O O Si O O O O O Si Si Si Si O O O Si O O O Si O O Hf O O Hf O Hf O O O Hf O Hf O O O O Hf O Hf Hf Hf Hf O O O O O O Hf O O O Hf O Hf O O O O Hf O O Hf Hf O O O Hf O O Hf O Hf O O O Hf Hf O O O Hf Hf O O O O Hf O O O O O O O O Bi Bi La O O O Bi Bi O Bi O Bi O La", "tags": "10111001101101000101001001100010000101111001000010001111001111100101010121112212222122111221211121121122211112112222121221122112211122122111222111111111111111111111", "positions_angstrom": [[7.648, 2.445, 10.311], [5.072, 6.774, 6.734], [4.502, 6.393, 10.678], [5.922, 9.087, 14.099], [1.282, 4.809, 12.599], [7.881, 7.636, 6.396], [1.552, 8.604, 6.739], [6.242, 8.484, 11.055], [4.264, 4.969, 9.918], [4.148, 9.952, 6.571], [8.888, 0.361, 14.06], [3.195, 4.009, 10.622], [2.979, 3.093, 6.641], [5.732, 6.536, 12.881], [3.766, 5.393, 8.463], [9.77, 1.144, 8.828], [4.413, 2.364, 6.872], [5.13, 7.486, 11.675], [8.202, 1.289, 9.232], [5.668, 4.14, 9.743], [1.189, 4.68, 8.222], [5.832, 3.13, 6.564], [2.134, 10.375, 12.558], [2.469, 7.542, 7.603], [9.342, 5.638, 5.675], [0.816, 6.216, 11.965], [3.651, 10.175, 11.995], [9.357, 4.074, 6.122], [6.7, 7.83, 8.588], [0.802, 9.751, 7.602], [1.092, 6.393, 10.323], [0.252, 5.694, 9.084], [4.373, 0.968, 6.024], [9.897, 6.681, 8.083], [2.63, 5.498, 6.14], [8.516, 7.571, 10.337], [3.447, 0.871, 9.025], [7.412, 0.713, 13.401], [0.599, 10.13, 10.383], [5.651, 0.91, 15.386], [2.483, 5.554, 16.195], [7.42, 2.819, 6.844], [1.883, 1.278, 8.842], [4.127, 4.781, 13.968], [0.444, 3.66, 6.034], [4.423, 2.023, 8.461], [1.805, 4.212, 6.766], [0.62, 0.262, 8.842], [9.974, 0.122, 12.856], [3.784, 10.035, 8.164], [9.432, 7.019, 6.543], [6.34, 7.835, 7.01], [3.971, 8.578, 12.078], [9.544, 5.016, 9.9], [7.349, 8.612, 9.876], [1.472, 7.385, 12.84], [8.34, 2.939, 5.436], [7.462, 1.465, 7.777], [6.522, 4.851, 14.785], [3.76, 0.446, 10.565], [6.761, 3.756, 10.862], [8.779, 6.059, 10.894], [5.691, 4.952, 13.402], [3.541, 6.37, 7.189], [8.438, 3.956, 7.52], [7.761, 10.204, 9.693], [2.795, 9.296, 5.866], [5.96, 0.205, 13.943], [5.598, 9.187, 6.446], [0.896, 2.001, 11.622], [0.24, 7.899, 6.0], [0.729, 0.414, 11.839], [7.913, 3.02, 22.546], [8.665, 9.564, 15.015], [9.701, 6.817, 19.647], [6.201, 8.191, 21.146], [7.912, 10.022, 22.546], [4.074, 1.267, 23.043], [7.779, 3.299, 18.202], [1.409, 6.516, 24.138], [7.957, 1.269, 24.503], [10.441, 6.518, 22.744], [10.44, 3.018, 22.746], [6.129, 6.292, 20.633], [2.704, 4.766, 24.514], [1.409, 3.016, 24.139], [6.638, 1.578, 19.99], [9.232, 0.624, 17.986], [7.615, 9.787, 19.444], [7.956, 4.768, 24.501], [6.664, 3.015, 24.133], [9.448, 8.341, 20.906], [9.326, 4.767, 23.031], [7.979, 3.056, 20.281], [0.752, 3.043, 20.33], [6.123, 10.09, 20.696], [0.263, 1.266, 24.559], [9.515, 4.427, 20.791], [7.725, 6.282, 19.242], [5.517, 1.265, 24.564], [9.332, 1.543, 15.105], [1.25, 3.116, 16.216], [1.41, 10.015, 24.139], [0.262, 4.767, 24.56], [2.663, 6.52, 22.557], [4.149, 5.107, 20.967], [10.426, 1.692, 16.765], [6.497, 4.282, 20.557], [2.876, 10.189, 20.383], [10.439, 10.016, 22.747], [4.891, 6.652, 19.114], [2.067, 1.631, 20.274], [5.187, 10.016, 22.751], [6.663, 6.515, 24.132], [2.704, 1.27, 24.515], [5.516, 8.265, 24.564], [2.899, 6.538, 20.189], [9.327, 1.267, 23.031], [9.57, 1.48, 20.766], [2.662, 3.021, 22.556], [7.914, 6.52, 22.546], [4.661, 8.199, 17.742], [5.009, 6.844, 16.246], [2.704, 8.268, 24.513], [4.076, 8.266, 23.041], [3.417, 9.438, 16.678], [1.239, 4.588, 17.484], [5.516, 4.766, 24.564], [7.956, 8.268, 24.5], [1.262, 0.303, 16.755], [9.577, 10.058, 19.684], [1.304, 8.87, 17.449], [0.262, 8.265, 24.561], [5.188, 3.016, 22.751], [4.473, 1.814, 17.762], [6.664, 10.015, 24.133], [9.327, 8.266, 23.03], [4.692, 9.758, 19.22], [4.38, 0.972, 21.029], [3.421, 8.294, 20.989], [5.188, 6.515, 22.749], [4.074, 4.766, 23.042], [2.662, 10.022, 22.557], [9.994, 8.316, 18.341], [2.288, 4.214, 19.174], [0.995, 7.942, 15.766], [1.182, 9.841, 19.425], [7.498, 5.164, 11.211], [0.079, 2.96, 18.505], [9.693, 6.289, 12.201], [4.571, 4.822, 16.063], [2.56, 7.301, 14.614], [6.877, 0.749, 17.583], [4.689, 0.506, 12.955], [9.962, 5.556, 17.752], [2.652, 7.628, 18.37], [7.91, 5.183, 17.389], [7.231, 8.032, 15.263], [5.951, 3.71, 12.326], [3.487, 1.008, 16.101], [0.985, 6.238, 20.118], [2.49, 3.19, 12.388], [6.415, 8.984, 17.002], [4.412, 2.962, 19.835]]}, "structure_after_r2SCAN": {"cell_angstrom": [10.5, 10.5, 30.0], "elements": "O O O O O O Si O Si Si Si O O O O O Si Si Si O O O O O O Si Si Si O O O Si O O O O Si O O O O Si O O O O Si Si O O Si Si O O Si O O O O O Si Si Si Si O O O Si O O O Si O O Hf O O Hf O Hf O O O Hf O Hf O O O O Hf O Hf Hf Hf Hf O O O O O O Hf O O O Hf O Hf O O O O Hf O O Hf Hf O O O Hf O O Hf O Hf O O O Hf Hf O O O Hf Hf O O O O Hf O O O O O O O O Bi Bi La O O O Bi Bi O Bi O Bi O La", "tags": "10111001101101000101001001100010000101111001000010001111001111100101010121112212222122111221211121121122211112112222121221122112211122122111222111111111111111111111", "positions_angstrom": [[7.671, 2.445, 10.286], [5.072, 6.774, 6.734], [4.512, 6.408, 10.644], [6.226, 9.011, 13.768], [1.551, 5.035, 12.666], [7.881, 7.636, 6.396], [1.552, 8.604, 6.739], [6.259, 8.464, 11.032], [4.316, 4.973, 9.897], [4.148, 9.952, 6.571], [9.043, 0.428, 13.962], [3.292, 3.977, 10.619], [2.979, 3.093, 6.641], [5.735, 6.441, 12.834], [3.766, 5.393, 8.463], [9.77, 1.144, 8.828], [4.413, 2.364, 6.872], [5.174, 7.455, 11.67], [8.202, 1.289, 9.232], [5.755, 4.216, 9.667], [1.189, 4.68, 8.222], [5.832, 3.13, 6.564], [2.273, 10.433, 12.549], [2.469, 7.542, 7.603], [9.342, 5.638, 5.675], [0.882, 6.328, 11.918], [3.759, 10.16, 11.958], [9.357, 4.074, 6.122], [6.7, 7.83, 8.588], [0.802, 9.751, 7.602], [1.111, 6.412, 10.277], [0.252, 5.694, 9.084], [4.373, 0.968, 6.024], [9.897, 6.681, 8.083], [2.63, 5.498, 6.14], [8.52, 7.54, 10.352], [3.447, 0.871, 9.025], [7.622, 0.743, 13.174], [0.672, 10.133, 10.374], [5.919, 0.775, 15.171], [2.883, 5.523, 16.439], [7.42, 2.819, 6.844], [1.883, 1.278, 8.842], [4.289, 4.591, 14.011], [0.444, 3.66, 6.034], [4.423, 2.023, 8.461], [1.805, 4.212, 6.766], [0.62, 0.262, 8.842], [10.15, 0.077, 12.83], [3.784, 10.035, 8.164], [9.432, 7.019, 6.543], [6.34, 7.835, 7.01], [4.019, 8.549, 12.094], [9.56, 5.002, 9.903], [7.37, 8.598, 9.868], [1.481, 7.593, 12.681], [8.34, 2.939, 5.436], [7.462, 1.465, 7.777], [6.792, 4.697, 14.577], [3.811, 0.423, 10.532], [6.792, 3.753, 10.812], [8.809, 6.034, 10.916], [5.796, 4.839, 13.334], [3.541, 6.37, 7.189], [8.438, 3.956, 7.52], [7.779, 10.189, 9.686], [2.795, 9.296, 5.866], [6.209, 0.131, 13.711], [5.598, 9.187, 6.446], [0.99, 2.026, 11.604], [0.24, 7.899, 6.0], [0.866, 0.429, 11.813], [8.294, 2.795, 22.134], [8.727, 9.709, 14.997], [9.958, 6.639, 19.163], [6.568, 7.962, 20.701], [8.293, 9.796, 22.134], [4.455, 1.041, 22.631], [8.178, 3.074, 17.709], [1.79, 6.29, 23.726], [8.337, 1.043, 24.091], [10.822, 6.292, 22.332], [10.821, 2.792, 22.334], [6.45, 6.071, 20.176], [3.084, 4.541, 24.102], [1.79, 2.79, 23.726], [7.076, 1.391, 19.608], [9.634, 0.51, 17.751], [7.98, 9.567, 19.048], [8.337, 4.542, 24.089], [7.044, 2.789, 23.72], [9.841, 8.075, 20.517], [9.707, 4.541, 22.618], [8.465, 2.866, 19.782], [1.227, 2.761, 20.167], [6.512, 9.882, 20.299], [0.644, 1.04, 24.147], [9.903, 4.298, 20.439], [7.987, 6.147, 18.738], [5.897, 1.04, 24.152], [9.509, 1.628, 14.969], [1.6, 3.086, 16.076], [1.79, 9.789, 23.727], [0.643, 4.542, 24.148], [3.043, 6.294, 22.145], [4.585, 4.942, 20.558], [10.744, 1.691, 16.565], [6.959, 4.092, 20.062], [3.271, 9.891, 19.906], [10.82, 9.79, 22.335], [5.112, 6.435, 18.648], [2.455, 1.331, 19.929], [5.568, 9.79, 22.339], [7.044, 6.289, 23.72], [3.084, 1.044, 24.103], [5.897, 8.039, 24.152], [3.266, 6.344, 19.761], [9.707, 1.041, 22.619], [9.929, 1.257, 20.456], [3.042, 2.795, 22.143], [8.294, 6.294, 22.133], [4.937, 8.112, 17.325], [5.321, 6.766, 15.841], [3.085, 8.043, 24.1], [4.456, 8.04, 22.629], [3.694, 9.294, 16.181], [1.5, 4.506, 17.476], [5.897, 4.54, 24.151], [8.336, 8.042, 24.088], [1.542, 0.237, 16.418], [9.91, 9.873, 19.411], [1.572, 8.827, 17.142], [0.643, 8.039, 24.148], [5.568, 2.79, 22.339], [4.672, 1.7, 17.441], [7.044, 9.789, 23.721], [9.708, 8.04, 22.618], [5.124, 9.6, 18.794], [4.751, 0.709, 20.624], [3.844, 8.05, 20.624], [5.568, 6.289, 22.337], [4.455, 4.54, 22.63], [3.042, 9.796, 22.144], [10.263, 8.202, 17.944], [2.616, 3.982, 19.158], [1.223, 7.725, 15.557], [1.444, 9.712, 19.113], [7.557, 5.112, 11.281], [0.365, 2.829, 18.371], [9.764, 6.262, 12.194], [4.841, 4.764, 16.077], [2.701, 7.114, 14.326], [7.331, 0.55, 17.19], [4.874, 0.47, 12.826], [10.17, 5.364, 17.307], [3.037, 7.899, 18.226], [8.165, 4.971, 16.876], [7.514, 7.934, 14.943], [5.92, 3.622, 12.207], [3.746, 0.931, 15.75], [1.368, 6.113, 19.151], [2.562, 3.235, 12.408], [6.742, 8.801, 16.686], [4.846, 2.732, 19.497]]}, "run_times": ["melt and quench of 2 cells with the learned potential PET-MAD, 64 runs (164 atoms): 2,636 to 8,797 s each on 4 vCPUs (AMD EPYC, Intel Xeon).", "r²SCAN relaxation, 127 runs (164 atoms): 116 to 1,249 s each on 16 vCPUs (AMD EPYC, Intel Xeon).", "HSE06 single point, 4 runs (164 atoms): 659 to 1,110 s each on 16 vCPUs (Intel Xeon)."]}